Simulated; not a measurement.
{"formula": "CuAsSe", "space_group": "Pbcn", "property": "surface energy and work function", "of": {"face": "(0 0 1)", "termination": "Cu, with AsSe at 0.23 Å and Se at 0.80 Å beneath it as cut"}, "method": {"name": "r²SCAN on a slab", "program": "dft", "known_error": "In our r²SCAN tests, work functions were 0.2 eV too low on average and up to 0.7 (37 faces of 16 crystals), and five elements' mean surface energies within 21% of measurement; compounds' are untested."}, "notes": ["The surface stress is rough: in our test on one face of a metal, it went from 0.8 to 1.9 N/m with the mesh and the thickness.", "The cut breaks 5.0 Cu–Se (2.41 Å) and 2.5 As–As (2.57 Å) bonds per nm², for the two new faces together.", "The slab is bare and stoichiometric. A learned potential (PET-OMat) chose its cut and starting positions, from which r²SCAN relaxed it. A reconstruction may have been missed, and no other thickness was tried.", "The remaining notes are on the crystal's structure and ground state.", "r²SCAN puts Cu's and Ag's filled d levels too high, so such a compound's gap is typically 0.6 to 1.1 eV too narrow, and can close."], "caution": "Some of these results are doubtful; see the notes after them.", "structure": {"cell": {"a": 11.785, "b": 6.786, "c": 19.265}, "sites": [["Cu", "8d", 0.1674, 0.1843, 0.1396], ["Cu", "8d", 0.1684, 0.4759, 0.3056], ["Cu", "8d", 0.1699, 0.1426, 0.4714], ["As", "8d", 0.015, 0.0024, 0.684], ["As", "8d", 0.016, 0.3511, 0.8539], ["As", "8d", 0.0167, 0.3225, 0.5169], ["Se", "8d", 0.1656, 0.1434, 0.3471], ["Se", "8d", 0.1661, 0.4819, 0.6814], ["Se", "8d", 0.1665, 0.1874, 0.0152]], "relaxed_in": "r²SCAN", "starting_structure": "a measured one from the Crystallography Open Database", "slab": {"atoms": 72, "thickness_A": 19.3, "surface_cell": {"a": 6.79, "b": 11.78, "gamma": 90.0}}}, "values": {"surface_energy_J_per_m2": 0.39, "work_function_eV": 5.15, "tensile_surface_stress_averaged_over_directions_N_per_m": 0.8, "outer_atoms_move_out_from_slab_middle_A": {"Cu": -0.63}}, "ground_state": {"method": "r²SCAN", "program": "dft", "energy_above_hull_meV_per_atom": 0, "magnetic_order": "none"}, "notes_on_the_results": {"notes": ["The atoms of so soft a crystal can stay where the learned potential left them, with forces under the limit, so the outer atoms' moves are unsure."]}, "run_times": {"this_property": ["The learned potential PET-OMat, first guess at the structure, which DFT may not use (72 atoms): 12 s on 4 vCPUs (AMD EPYC).", "The learned potential PET-OMat, screening and relaxations of candidate slabs, 2 runs (at most 112 atoms): 1.8 min (1 face) and 2.8 min (2 faces) on 16 vCPUs (AMD EPYC).", "r²SCAN relaxation in a fixed cell (72 atoms, 12 k-points, cell with vacuum, 5 steps): 8 s on one H100 GPU.", "r²SCAN relaxation in a fixed cell (72 atoms, 24 k-points, cell with vacuum, 6 steps): 4.0 min on 16 vCPUs (AMD EPYC).", "r²SCAN single point, 4 runs (72 atoms): from 2.2 min (24 k-points, cell with vacuum) to 5.4 min (160 k-points) on 16 vCPUs (AMD EPYC), summing to 14 min.", "r²SCAN single point with band energies (72 atoms, 24 k-points, bands at 10 k-points, cell with vacuum): 3.8 min on 16 vCPUs (AMD EPYC).", "Together these used 7.0 vCPU-hours and 8 s of an H100.", "These runs were for 2 cuts of its faces together."]}}